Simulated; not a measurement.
{"formula": "CuNb3O8", "space_group": "P2_1/c", "property": "point defect", "of": {"defect": "Ti on Nb's site", "site": ["Nb", "4e", 0.4911, 0.2378, 0.3324]}, "method": {"name": "r²SCAN supercell at one k-point, searched from several starting structures in PBEsol, relaxed in VASP, given its energies by single points in our DFT code, corrected for its size, and set against HSE06's band edges", "program": "VASP 6.6.1 for the supercells' structures, with our DFT code for their energies, our DFT code for the band edges and the permittivity, and pydefect 0.10.1 for the correction", "known_error": "Twenty-four acceptors' levels were 0.26 eV from measured ones on average, and mostly too deep; formation energies were 0.5 eV off for Schottky and Frenkel pairs, nearly all in halides, and a like calculation of neutral oxygen vacancies was 0.8 eV off. All those tests but the oxygen vacancies' had VASP's energies for the supercells, and not our DFT code's. The cells weren't relaxed again in our DFT code, which would usually change the energies only slightly."}, "notes": ["Where Ti has a partly filled d or f shell, its levels are less sure, since r²SCAN misplaces such a shell.", "Only the nearest neighbours are listed, so longer bonds may be left out.", "The remaining notes are on the crystal's structure and ground state.", "r²SCAN binds monovalent Cu in oxides too weakly against divalent Cu and the metal, by about 0.1 eV for each Cu atom in our test against measurement. So it makes Cu₂O unstable against CuO and Cu, though the real one is stable.", "r²SCAN puts Cu's and Ag's filled d levels too high, so such a compound's gap is typically 0.8 to 1.5 eV too narrow, and can close."], "caution": "Some of these results are doubtful; see the notes after them.", "structure": {"cell": {"a": 7.523, "b": 5.047, "c": 15.314, "beta": 107.35}, "sites": [["Cu", "4e", 0.2409, 0.244, 0.0801], ["Nb", "4e", 0.0164, 0.7448, 0.1645], ["Nb", "4e", 0.2478, 0.7494, 0.4242], ["Nb", "4e", 0.4911, 0.2378, 0.3324], ["O", "4e", 0.0032, 0.0692, 0.0987], ["O", "4e", 0.0849, 0.581, 0.7844], ["O", "4e", 0.1475, 0.0734, 0.4527], ["O", "4e", 0.2349, 0.6025, 0.1549], ["O", "4e", 0.2782, 0.0781, 0.8452], ["O", "4e", 0.3507, 0.6028, 0.5387], ["O", "4e", 0.416, 0.0724, 0.2182], ["O", "4e", 0.4585, 0.5737, 0.8995]], "relaxed_in": "r²SCAN", "starting_structure": "a calculated one from the Materials Project"}, "values": {"host_band_gap_eV": 1.77, "stable_charges": [-1], "further_charges_may_be_stable": true, "transition_levels": [], "formation_energy_with_fermi_level_at_valence_band_top_eV": {"-1": 0.48}, "formation_energy_with_fermi_level_in_mid_gap_eV": -0.41, "growth_for_these_energies": {"favours_the_defect": "most", "chemical_potentials_from_elements_at_0_K_eV": {"Ti": -6.9, "Nb": -6.26}, "in_equilibrium_with": ["the phases into which the crystal would decompose, in its place", "elemental Cu", "solid CuO from the Materials Project", "solid Nb₂O₅ from the Materials Project", "solid TiO₂ from the Materials Project"]}}, "ground_state": {"method": "r²SCAN", "program": "our DFT code", "energy_above_hull_meV_per_atom": 18, "magnetic_order": "none"}, "notes_on_the_results": {"notes": ["Charges from +1 to −1 were calculated, in a supercell of 96 atoms whose images lie 9.1 Å apart. There, at one mean-value k-point, away from Γ, VASP relaxed ten defect structures with PBEsol, and then, with r²SCAN, the best at each charge that the defect held. A relaxation stops, often at its first step in the second functional, once it is predicted to gain under 4 meV more in the first or 8 meV in the second, and that gain is counted. One that runs out of steps may have up to 50 meV left. The size correction (after Kumagai and Oba) uses a static permittivity of 28 to 54 by axis. Of three sites it is on the one that is lowest at a charge of −1, by 0.01 and 0.09 eV in PBEsol. Its other charges were started only there, and on another site its levels may differ.", "Aligned by the mean electrostatic potential, HSE06's valence-band top lies 0.70 eV below r²SCAN's, and its conduction-band bottom 0.24 eV above r²SCAN's, whose gap is 0.84 eV with the supercell's settings. Unless it is said below, a deep level stays put while those edges move, so its depth changes by that edge's shift.", "The formation energies and levels are from single points in our DFT code with r²SCAN, at the same k-point, on the structures that VASP relaxed: the perfect cell's and the defect's at a charge of −1, and also as the trapped hole distorts it. The elements' energies are our DFT code's too, as the chemical potentials are. The structures, the spins, the orbitals that decide which states count and the relaxation that follows a capture are VASP's. So are r²SCAN's own gap and band edges above, and the energy by which the perfect crystal traps a carrier, which therefore compares only roughly with the energies here.", "It isn't known whether the defect can turn positive.", "At a charge of −1, it has 6 O at 1.87 to 2.11 Å, where Nb had 6 O at 1.87 to 2.14 Å. At a charge of 0 the defect has the localised hole. 40% of its orbital is on one Cu, with 27% on another Cu, 5.0 Å away. The first Cu's 6 bonds to O, of 2.06 to 2.32 Å, change by between −0.06 and +0.04 Å.", "These energies put the crystal 18 meV per atom above its competing phases of other formulas, which is within the functional's error, so it is taken as level with them, which narrows the chemical potentials' range or fixes them.", "The following capture's numbers are only for information, and aren't settled, since the energy of one of its two charges isn't. At a charge of 0 the defect can capture an electron from the conduction-band bottom, which frees 1.55 eV. The atoms then move, by 1.0 amu^½ Å in mass-weighted distance, and give 0.21 eV to phonons, so the emission peaks at 1.35 eV. Of that relaxation, 0.12 eV is the correction for the cell's size, mostly for the ions' polarisation beyond it. The motion and its forces are only those within the cell. By the forces that set off that motion, the phonons' mean energy is 66 meV, and so the Huang–Rhys factor is 3.2. That makes the band 0.27 eV wide at half its height in the cold, and 0.30 eV at 300 K. The two states' parabolas cross 2.2 eV up, which is the classical barrier to capture without light. Any error in HSE06's gap passes into these energies.", "A hole traps itself beside it by 0.24 eV, and in the perfect crystal by perhaps 0.16 eV, both by VASP, so the defect hardly binds it, and the energy and levels at a charge of 0 aren't counted.", "These numbers aren't settled, and are only for information. With the Fermi level at the valence-band top, the formation energy came out at 0.26 eV at a charge of 0. A localised carrier's energy is from an orbital of the distorted cell without it, and moves with its band edge from r²SCAN to HSE06. Counted from the valence-band top, the runs put the level (0/−1) at 0.22 eV.", "O₂ is taken as no richer than at 1000 K and 1 bar, and all else is at 0 K. With the Fermi level less than 1.30 eV below the conduction-band bottom its energy is below zero, so it would form until it had pushed the Fermi level back."]}, "run_times": {"this_property": ["Our DFT code, r²SCAN single point (48 atoms, 18 k-points): 26 s on 4 vCPUs (AMD EPYC).", "Our DFT code, HSE06 single point with band energies (48 atoms, 32 k-points, bands at 2 k-points): 9.2 min on 32 vCPUs (AMD EPYC).", "Our DFT code, r²SCAN single point with band energies (48 atoms, 36 k-points, bands at 4 k-points): 18 s on 16 vCPUs (AMD EPYC).", "Our DFT code, r²SCAN DFPT Γ-point phonons, permittivity and Born charges with their ground state (48 atoms, 48 k-points, further k-points of its own for the field's response): 11 min on 16 vCPUs (AMD EPYC).", "pydefect, finite-size charge corrections, 17 runs: 2 to 7 s each on 4 vCPUs, summing to 44 s.", "Our DFT code, r²SCAN single point, 3 runs (96 atoms, 1 k-point): from 34 s to 2.2 min (charged cell) on 4 vCPUs (Intel Xeon), summing to 4.2 min.", "Our DFT code, r²SCAN single point with band energies (48 atoms, 36 k-points, bands at 12 k-points): 57 s on 4 vCPUs (Intel Xeon).", "Its runs, timed or not, include those on the perfect crystal, and any on an element, but not those behind its hull of competing phases."]}}